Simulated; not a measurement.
{"formula": "Cd4ZnTe5", "space_group": "R3m", "property": "point defect", "of": {"defect": "Mn on Zn's site"}, "method": {"name": "HSE06 supercell at one k-point, with the atoms held where r²SCAN+rVV10 left them after a search in PBEsol, and corrected for its size", "program": "VASP 6.6.1, with our DFT code for the band gap and the permittivities, and pydefect 0.10.1 for the correction", "known_error": "Twelve levels of V to Ni in five semiconductors, none an oxide or halide, lay 0.2 eV too near the valence band on average and up to 0.75."}, "notes": ["Charges from +3 to −1 were calculated, in a supercell of 70 atoms whose images lie 12.0 Å apart. There, at one mean-value k-point, away from Γ, VASP relaxed 27 defect structures with PBEsol, and then, with r²SCAN+rVV10, the best at each charge that the defect held. A relaxation stops, often at its first step in the second functional, once it is predicted to gain under 4 meV more in the first or 8 meV in the second, and that gain is counted. One that runs out of steps may have up to 50 meV left. The size correction (after Kumagai and Oba) uses a static permittivity of 10.5 to 10.7 by axis.", "Where Mn has a partly filled d or f shell, its levels are less sure, since its structures and spins come from semilocal functionals, and a hybrid too can misplace such a shell.", "Only the nearest neighbours are listed, so longer bonds may be left out.", "The remaining notes are on the crystal's structure and ground state.", "Without spin–orbit coupling, a narrow gap in r²SCAN+rVV10 of a compound of Sb, Te, Hg or Tl can be too wide as well as too narrow.", "With spin–orbit coupling a gap in r²SCAN+rVV10 is usually too narrow, so it needn't be nearer the real one than the gap without."], "structure": {"cell": {"a": 4.543, "c": 55.94}, "sites": [["Cd", "3a", 0, 0, 0], ["Cd", "3a", 0, 0, 0.1969], ["Cd", "3a", 0, 0, 0.4015], ["Cd", "3a", 0, 0, 0.5985], ["Zn", "3a", 0, 0, 0.7997], ["Te", "3a", 0, 0, 0.1465], ["Te", "3a", 0, 0, 0.3512], ["Te", "3a", 0, 0, 0.5482], ["Te", "3a", 0, 0, 0.7526], ["Te", "3a", 0, 0, 0.9497]], "relaxed_in": "r²SCAN+rVV10", "starting_structure": "a calculated one from the Alexandria database"}, "values": {"host_band_gap_eV": 1.57, "stable_charges": [0], "transition_levels": []}, "ground_state": {"method": "r²SCAN+rVV10", "program": "our DFT code", "energy_above_hull_meV_per_atom": 14, "magnetic_order": "none"}, "notes_on_the_results": {"notes": ["VASP then ran HSE06 on two of the defect's structures and on the perfect cell, with the atoms held. Those are the states that were stable in r²SCAN or might become so, with any other spin that lay lowest in PBEsol but that neither of the two could hold, and the hybrid hasn't tested any other charge. The valence-band top is the perfect cell's highest level, moved by r²SCAN's step from its k-point to the true top, and the gap of 1.6 eV is HSE06's by our DFT code. These values leave out spin–orbit coupling, which narrows the ground state's gap by 0.26 eV.", "The defect is neutral at every Fermi level, with no level found in the gap. No positive state was found to be stable in the gap. No negative state was found to be stable in the gap.", "Counting from the valence-band top, the study from r²SCAN+rVV10's energies, in the same gap, has no level in the gap.", "At a charge of 0, with five unpaired electrons and 98% of the atoms' spin on one Mn, it has 4 Te at 2.72 to 2.79 Å, where Zn had 4 Te at 2.64 to 2.73 Å.", "In HSE06 some of the charge is in a band at a charge of −1, so that state is left out."]}, "run_times": {"this_property": ["Our DFT code, r²SCAN single point, 2 runs (10 atoms): 5 s (25 k-points) and 25 s (128 k-points) on 4 vCPUs.", "Our DFT code, r²SCAN single point with band energies (10 atoms, 25 k-points, bands at 35 k-points): 5 s on 16 vCPUs (AMD EPYC).", "Our DFT code, r²SCAN single point with band energies, 2 runs (10 atoms): 9 s (64 k-points, bands at 4 k-points) and 12 s (25 k-points, bands at 7 k-points) on 4 vCPUs (Intel Xeon 6975P-C).", "Our DFT code, HSE06 single point with band energies (10 atoms, 49 k-points, bands at 1 k-point): 85 s on 16 vCPUs (AMD EPYC).", "Our DFT code, r²SCAN DFPT Γ-point phonons, permittivity and Born charges with their ground state (10 atoms, 100 k-points, 200-point k-mesh for the density and further k-points of its own for the field's response): 9 s on one H100 GPU.", "pydefect, finite-size charge corrections, 28 runs: 2 to 3 s each on 4 vCPUs, summing to 69 s.", "Its runs, timed or not, include those on the perfect crystal, and the semilocal search for the defect's structures."]}}